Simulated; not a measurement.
{"material": "amorphous SiO₂/largely crystalline HfO₂ with an oxide layer of 75% Al and 25% Ce", "family": "dipole layers between amorphous silica and largely crystalline hafnia", "design": {"dopant": "Al", "codopant": "Ce", "share": 25}, "added_cations_1e14_per_cm2": {"Al": 5.44, "Ce": 1.81}, "method": "Learned potentials made this structure. NEP89 quenched the two films, and PET-MAD relaxed them, and then, with every mass set to 25 u, melted the middle of the stack at 5000 K, held it at 3200 K for 4.5 ps, cooled it to 1400 K in 9 ps and then to 100 K, and relaxed it. r²SCAN at 500 eV (PAW, Γ point, dipole correction) then relaxed it for up to 12 steps, towards 0.12 eV/Å. Atoms tagged 0 stayed where the potentials put them, and those tagged 2 moved as one body. The undoped stacks' and crystalline oxides' values were calculated beforehand in the DFT code, with the same PAW files. A threshold shift is the vacuum step of a blank, which is the same stack with a layer of HfO₂, less this stack's.", "check_against_measurements": "This method missed its check: for six elements, differences between mean shifts were 0.32 V off, where 0.25 was allowed and predicting no change gives 0.44. That supports a large change's direction, and not its size. The other quantities are unchecked. Measured with Al alone, in other stacks: +40 mV for each 10¹⁴/cm² (Suarez-Segovia et al., IEEE Electron Device Letters), and +0.12 V for 0.56 nm of its oxide (Zheng et al., IEEE Transactions on Electron Devices, 2022). No measured shift was compared for Ce.", "limits": "There is no silicon channel, gate metal or fixed charge, and the layer was put at the interface by hand. The potentials have no explicit long-range electrostatics. PET-MAD's energies favour large dipoles more than r²SCAN's do, so it probably exaggerates differences between layers. The slab's free faces can set its gap. The melt's height is fixed by an assumed volume for each oxide, which the added thickness mostly repeats.", "note": "This is one small glass. Its step scatters from glass to glass by 0.6 to 1.2 V, depending on the layer, so only the mean of many is a prediction. A state's shares are as the DFT code divides it among the atoms, and another division would give other shares.", "zero_of_the_shifts": "The blank only adds HfO₂ to HfO₂, which should shift nothing, yet its vacuum step lies 0.26 ± 0.05 V from that of the stack with no layer, for an unknown cause. So the zero of these shifts is unsure by about that much, and those from the blank were mostly more negative than the measured ones. This layer's mean shift is negative from the blank and positive from the stack with no layer, so the calculation doesn't show which way it moves a threshold.", "threshold_shift_of_all_cells_V": {"mean": -0.021, "standard_error": 0.073, "cells": 122, "mean_from_the_stack_with_no_layer": 0.248}, "r2SCAN": {"vacuum_step_hafnia_less_silica_eV": -0.723, "slab_gap_eV": 1.188, "highest_filled_state_shares": {"Si": 0.0, "O": 0.96, "Hf": 0.04, "Al": 0.0, "Ce": 0.0}, "lowest_empty_state_shares": {"Si": 0.0, "O": 0.03, "Hf": 0.0, "Al": 0.0, "Ce": 0.97}, "threshold_shift_V": -1.419, "largest_force_left_eV_per_angstrom": 0.142, "dopants": {"Al": {"effective_coordination_number": 4.05, "oxygen_bond_angstrom": 1.786, "share_of_its_oxygens_on_Si": 0.33, "share_of_its_oxygens_on_Hf": 0.67}, "Ce": {"effective_coordination_number": 3.68, "oxygen_bond_angstrom": 2.136, "share_of_its_oxygens_on_Si": 0.57, "share_of_its_oxygens_on_Hf": 0.29}}, "Si_O_Si_bridges": 40, "oxygens_on_one_Si": 16, "O_O_bonds": 0}, "structure_from_the_learned_potentials": {"cell_angstrom": [10.5, 10.5, 29.0], "elements": "Si Si O O O Si O Si Si O O Si O O Si O O O O O O Si O O Si Si Si Si O O O Si O O O O Si O Si O O O O O Si O O O Si O O Si O Si O O Si O O O Si O Si O O O O O Si O Si O Hf O Hf O O O O O O O O O Hf Hf Hf Hf O O O O O O O Hf Hf Hf O O O O O Hf Hf O O O O Hf O Hf O O O Hf O Hf Hf O Hf O O Hf O O O O Hf Hf Hf O Hf O O O O O Hf O Hf O O O O O O O Al Al O O O Al O O Al Al O Al O Ce O O Ce", "tags": "110100111011100001001011010000100110001000000011011111000101111100111011111111111121212121222112112221222221222212122122121212212121112121111222111111111111111111111", "positions_angstrom": [[1.009, 6.081, 12.972], [5.712, 7.496, 9.681], [6.332, 1.3, 5.336], [3.618, 0.282, 14.731], [5.314, 8.679, 8.544], [4.929, 1.329, 6.19], [5.53, 0.558, 12.445], [7.688, 3.424, 10.576], [0.548, 6.543, 10.214], [9.841, 3.925, 7.063], [5.603, 3.224, 13.564], [6.92, 3.875, 18.68], [9.221, 3.4, 11.262], [1.359, 10.039, 5.583], [8.41, 9.022, 7.53], [3.289, 8.158, 5.763], [5.456, 6.79, 6.559], [9.38, 0.667, 15.712], [3.045, 9.826, 7.776], [9.927, 9.384, 7.101], [4.44, 6.532, 10.15], [8.284, 3.799, 7.525], [1.248, 2.707, 11.563], [7.465, 9.227, 13.23], [10.483, 0.13, 6.228], [7.579, 7.917, 12.278], [7.74, 1.018, 6.11], [6.879, 6.454, 7.254], [4.402, 2.863, 6.27], [0.426, 1.409, 7.098], [9.878, 0.988, 10.79], [3.821, 6.833, 6.542], [3.861, 0.31, 5.5], [10.054, 0.492, 18.907], [1.918, 8.831, 15.709], [8.003, 7.577, 6.925], [0.567, 2.962, 7.489], [3.082, 6.84, 8.02], [10.473, 2.487, 10.578], [7.867, 2.301, 7.097], [8.279, 9.181, 9.122], [9.19, 0.723, 5.357], [6.716, 6.516, 8.873], [3.444, 5.372, 5.916], [4.472, 10.071, 8.549], [1.948, 3.514, 6.915], [0.271, 6.544, 14.305], [4.365, 0.081, 10.073], [2.856, 9.693, 6.146], [0.051, 6.015, 11.66], [7.174, 1.893, 10.422], [3.348, 5.789, 9.183], [6.549, 8.014, 10.967], [2.507, 0.813, 13.701], [8.104, 3.951, 9.117], [0.556, 2.949, 9.108], [3.469, 4.04, 6.865], [0.6, 8.222, 10.083], [7.447, 10.14, 6.892], [2.241, 6.959, 12.502], [5.251, 4.281, 12.41], [1.858, 5.652, 9.835], [2.356, 3.425, 12.509], [1.506, 4.564, 13.28], [3.98, 4.497, 8.37], [5.157, 0.792, 7.724], [3.746, 3.851, 11.783], [8.949, 8.372, 11.457], [4.295, 10.276, 11.676], [7.414, 4.981, 6.829], [9.44, 8.187, 9.921], [9.573, 6.619, 9.38], [6.141, 6.821, 14.734], [1.003, 8.197, 18.093], [7.558, 9.458, 19.488], [7.843, 6.93, 15.859], [2.0, 5.478, 19.409], [5.219, 5.436, 15.649], [5.968, 3.494, 17.349], [4.222, 7.741, 14.398], [9.571, 3.227, 15.765], [7.705, 0.103, 17.614], [2.41, 9.506, 23.655], [5.865, 8.52, 20.006], [2.408, 2.822, 22.13], [2.794, 7.163, 18.451], [5.907, 8.071, 22.135], [9.651, 1.799, 17.465], [4.158, 6.668, 21.649], [6.001, 0.442, 19.364], [9.409, 9.502, 23.66], [7.657, 9.19, 21.843], [2.407, 1.446, 23.602], [3.99, 8.732, 17.81], [2.589, 8.341, 20.07], [4.16, 0.157, 23.227], [0.669, 9.488, 19.584], [3.961, 9.16, 15.757], [2.408, 6.696, 23.605], [0.658, 9.19, 21.84], [0.661, 6.669, 21.648], [7.435, 6.607, 13.132], [0.658, 3.94, 21.837], [5.908, 2.823, 22.13], [7.659, 0.156, 23.228], [2.406, 4.255, 23.656], [7.656, 6.67, 21.649], [6.005, 8.722, 15.759], [4.157, 1.419, 21.646], [7.658, 5.406, 23.228], [0.66, 1.418, 21.644], [9.408, 2.822, 22.129], [6.261, 1.058, 15.522], [5.909, 4.251, 23.659], [7.933, 8.193, 17.952], [4.158, 5.406, 23.23], [7.659, 1.418, 21.645], [0.585, 7.23, 16.105], [0.659, 5.406, 23.227], [9.408, 6.693, 23.602], [7.92, 9.252, 16.12], [4.158, 3.94, 21.842], [2.357, 0.266, 19.462], [9.408, 8.072, 22.134], [9.372, 8.668, 20.098], [4.161, 9.192, 21.838], [9.408, 1.442, 23.598], [9.881, 8.822, 15.863], [2.409, 8.072, 22.132], [4.256, 9.908, 19.502], [0.659, 0.157, 23.226], [4.151, 0.891, 17.706], [3.782, 4.45, 19.746], [7.521, 5.32, 18.524], [5.908, 9.5, 23.664], [0.966, 0.441, 14.096], [9.409, 4.253, 23.657], [1.155, 0.965, 16.842], [2.354, 1.888, 18.214], [10.003, 5.974, 17.457], [6.096, 1.414, 17.461], [5.909, 1.44, 23.597], [7.659, 3.94, 21.84], [5.905, 6.691, 23.605], [4.445, 5.847, 18.376], [5.804, 3.652, 19.879], [7.903, 1.581, 13.288], [7.94, 2.604, 18.453], [0.902, 4.963, 18.041], [4.629, 4.671, 17.023], [2.875, 0.364, 12.203], [4.982, 5.825, 12.898], [2.619, 2.873, 20.028], [6.151, 1.588, 13.833], [2.586, 2.429, 13.767], [1.999, 5.966, 16.904], [0.579, 10.192, 15.692], [3.894, 7.256, 12.718], [3.424, 3.603, 17.763], [8.29, 6.488, 17.518], [0.581, 3.224, 18.084], [9.835, 2.31, 14.098], [4.297, 8.699, 11.863], [6.495, 4.256, 11.306], [7.886, 0.28, 11.49]]}, "structure_after_r2SCAN": {"cell_angstrom": [10.5, 10.5, 29.0], "elements": "Si Si O O O Si O Si Si O O Si O O Si O O O O O O Si O O Si Si Si Si O O O Si O O O O Si O Si O O O O O Si O O O Si O O Si O Si O O Si O O O Si O Si O O O O O Si O Si O Hf O Hf O O O O O O O O O Hf Hf Hf Hf O O O O O O O Hf Hf Hf O O O O O Hf Hf O O O O Hf O Hf O O O Hf O Hf Hf O Hf O O Hf O O O O Hf Hf Hf O Hf O O O O O Hf O Hf O O O O O O O Al Al O O O Al O O Al Al O Al O Ce O O Ce", "tags": "110100111011100001001011010000100110001000000011011111000101111100111011111111111121212121222112112221222221222212122122121212212121112121111222111111111111111111111", "positions_angstrom": [[1.093, 6.182, 13.027], [5.702, 7.491, 9.668], [6.332, 1.3, 5.336], [3.618, 0.226, 14.574], [5.314, 8.679, 8.544], [4.929, 1.329, 6.19], [5.502, 0.717, 12.396], [7.689, 3.521, 10.601], [0.563, 6.571, 10.25], [9.841, 3.925, 7.063], [5.648, 3.325, 13.566], [7.202, 3.818, 18.833], [9.222, 3.494, 11.258], [1.359, 10.039, 5.583], [8.41, 9.022, 7.53], [3.289, 8.158, 5.763], [5.456, 6.79, 6.559], [9.392, 0.642, 15.724], [3.045, 9.826, 7.776], [9.927, 9.384, 7.101], [4.438, 6.543, 10.141], [8.284, 3.799, 7.525], [1.252, 2.88, 11.561], [7.411, 9.416, 13.076], [10.483, 0.13, 6.228], [7.526, 8.021, 12.259], [7.74, 1.018, 6.11], [6.879, 6.454, 7.254], [4.402, 2.863, 6.27], [0.426, 1.409, 7.098], [9.893, 1.082, 10.865], [3.821, 6.833, 6.542], [3.861, 0.31, 5.5], [10.171, 0.362, 18.913], [2.004, 8.854, 15.783], [8.003, 7.577, 6.925], [0.567, 2.962, 7.489], [3.082, 6.84, 8.02], [10.479, 2.579, 10.603], [7.867, 2.301, 7.097], [8.279, 9.181, 9.122], [9.19, 0.723, 5.357], [6.716, 6.516, 8.873], [3.444, 5.372, 5.916], [4.472, 10.071, 8.549], [1.948, 3.514, 6.915], [0.31, 6.589, 14.354], [4.398, 0.05, 10.078], [2.856, 9.693, 6.146], [0.13, 6.066, 11.719], [7.13, 2.004, 10.446], [3.35, 5.792, 9.186], [6.526, 8.029, 10.942], [2.48, 0.816, 13.628], [8.104, 3.951, 9.117], [0.556, 2.949, 9.108], [3.469, 4.04, 6.865], [0.582, 8.247, 10.077], [7.447, 10.14, 6.892], [2.268, 7.154, 12.59], [5.266, 4.385, 12.429], [1.86, 5.675, 9.843], [2.391, 3.504, 12.529], [1.684, 4.7, 13.329], [3.98, 4.497, 8.37], [5.157, 0.792, 7.724], [3.789, 3.894, 11.791], [8.929, 8.385, 11.46], [4.298, 10.344, 11.697], [7.414, 4.981, 6.829], [9.424, 8.177, 9.94], [9.566, 6.598, 9.447], [6.185, 6.885, 14.867], [1.128, 8.098, 18.135], [7.687, 9.498, 19.599], [7.887, 6.999, 15.994], [2.153, 5.303, 19.375], [5.422, 5.37, 15.73], [6.365, 3.385, 17.416], [4.283, 7.765, 14.601], [9.614, 3.178, 15.859], [7.748, 0.247, 17.679], [2.54, 9.168, 23.642], [6.058, 8.423, 20.05], [2.538, 2.484, 22.116], [2.938, 7.001, 18.416], [6.038, 7.733, 22.122], [9.755, 1.764, 17.566], [4.288, 6.33, 21.636], [5.878, 0.358, 19.274], [9.54, 9.164, 23.646], [7.788, 8.852, 21.829], [2.538, 1.108, 23.588], [4.114, 8.598, 17.895], [2.707, 8.121, 20.087], [4.29, -0.181, 23.213], [0.794, 9.366, 19.621], [4.025, 9.334, 15.896], [2.539, 6.358, 23.591], [0.788, 8.851, 21.826], [0.791, 6.331, 21.635], [7.426, 6.791, 13.23], [0.788, 3.602, 21.823], [6.038, 2.485, 22.116], [7.79, -0.183, 23.214], [2.536, 3.916, 23.642], [7.787, 6.332, 21.635], [6.106, 8.866, 15.822], [4.287, 1.08, 21.632], [7.789, 5.068, 23.215], [0.791, 1.08, 21.63], [9.539, 2.484, 22.116], [6.273, 1.155, 15.456], [6.04, 3.913, 23.645], [8.052, 8.261, 18.06], [4.288, 5.068, 23.217], [7.79, 1.08, 21.631], [0.678, 7.228, 16.165], [0.789, 5.067, 23.214], [9.539, 6.355, 23.589], [8.018, 9.292, 16.269], [4.289, 3.602, 21.828], [2.526, 0.099, 19.35], [9.539, 7.734, 22.12], [9.484, 8.586, 20.126], [4.292, 8.854, 21.825], [9.539, 1.104, 23.584], [9.959, 8.814, 15.926], [2.54, 7.734, 22.119], [4.346, 9.641, 19.686], [0.79, -0.181, 23.212], [4.112, 0.69, 17.223], [3.924, 4.27, 19.781], [7.566, 5.353, 18.616], [6.038, 9.162, 23.65], [0.957, 0.404, 14.067], [9.539, 3.914, 23.643], [1.187, 0.934, 16.811], [2.508, 1.757, 18.142], [10.076, 5.951, 17.52], [5.994, 1.352, 17.378], [6.04, 1.102, 23.583], [7.789, 3.602, 21.826], [6.036, 6.353, 23.591], [4.594, 5.704, 18.429], [5.976, 3.516, 19.91], [7.919, 1.657, 13.254], [8.44, 2.775, 18.821], [0.978, 4.894, 18.038], [4.974, 4.544, 17.119], [2.837, 0.435, 12.106], [4.976, 5.91, 12.948], [2.769, 2.666, 20.0], [6.157, 1.675, 13.783], [2.533, 2.435, 13.742], [2.064, 5.883, 16.894], [0.651, 10.158, 15.685], [3.922, 7.376, 12.912], [3.807, 3.364, 17.796], [8.371, 6.514, 17.632], [0.798, 3.145, 18.048], [9.785, 2.235, 14.204], [4.379, 8.797, 12.046], [6.522, 4.394, 11.327], [7.856, 0.36, 11.43]]}, "run_times": ["melt and quench of 2 cells with the learned potential PET-MAD, 64 runs (165 atoms): 2,062 to 5,563 s each on 4 vCPUs (AMD EPYC, Intel Xeon).", "r²SCAN relaxation, 128 runs (165 atoms): 349 to 7,947 s each on 16 vCPUs (AMD EPYC, Intel Xeon).", "HSE06 single point, 4 runs (165 atoms): 695 to 924 s each on 16 vCPUs (AMD EPYC)."]}